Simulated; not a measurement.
{"formula": "AlN", "space_group": "P6_3mc", "property": "relaxed structure and ground state", "method": {"name": "LAK", "program": "VASP 6.6.1", "in_general": "The crystal is relaxed with density functional theory in VASP, a plane-wave PAW code, using LAK, a meta-GGA functional, with spin. DFT starts from a learned potential's guess (PET-MAD or PET-OMat) where that lies near the starting structure, and from the starting structure too where the guess goes far. A few collinear magnetic orders are tried wherever a moment survives, and the relaxation keeps the starting symmetry unless such an order lowers it. All this is at 0 K, for perfectly ordered crystals, without zero-point energy, spin–orbit coupling, a Hubbard U or long-range dispersion forces. VASP gives the energies, forces and stresses, and our own optimiser moves the atoms and the cell, with the stress corrected for the finite cutoff."}, "values": {"volume_Å3_per_atom": 10.47, "density_g_per_cm3": 3.25, "formation_energy_eV_per_atom": -1.555, "band_gap_eV": 5.35, "least_direct_gap_eV": 5.35, "magnetic_order": "none"}, "structure": {"cell": {"a": 3.112, "c": 4.993}, "sites": [["Al", "2b", "1/3", "2/3", 0], ["N", "2b", "1/3", "2/3", 0.3813]], "relaxed_in": "LAK", "starting_structure": "a measured one from the Crystallography Open Database", "before_relaxation": {"space_group": "P6_3mc", "cell": {"a": 3.111, "c": 4.978}, "sites": [["Al", "2b", "1/3", "2/3", 0], ["N", "2b", "1/3", "2/3", 0.385]]}}, "measured": ["Measured at an unlisted temperature: a = 3.111 Å and c = 4.978 Å (Wyckoff, Crystal Structures, volume 1, 1963; COD 9008860). The relaxed volume is 0.4% larger. In the measured cell, the relaxed fractional coordinates put every atom within 0.01 Å of its measured place."], "notes_on_the_results": {"notes": ["Relaxed AlN: space group P6_3mc, 4 atoms in the primitive cell, 10.47 Å³ per atom, 3.25 g/cm³", "Neighbours: Al has 4 N (3 at 1.89 and 1 at 1.90 Å) [AlN₄ tetrahedron]. N has 4 Al (3 at 1.89 and 1 at 1.90 Å). The shortest Al–Al distance is 3.08 Å.", "Formation energy: −1.555 eV per atom, from fcc Al (space group Fm-3m) and N₂ molecules.", "Magnetism: no moments survive from a start with parallel spins.", "Band gap (LAK): 5.35 eV, direct, at Γ."]}, "run_times": {"this_calculation": ["VASP, LAK single point, 2 runs (4 atoms): 26 s (600 k-points) and 32 s (144 k-points, spin-polarised, light settings) on 4 vCPUs (AMD EPYC).", "The learned potential PET-OMat, finite-difference Hessian to precondition DFT's relaxation (4 atoms): 14 s on 4 vCPUs (AMD EPYC).", "VASP, LAK relaxation (4 atoms, 144 k-points, 3 steps): 45 s on 4 vCPUs (AMD EPYC).", "VASP, LAK single point with band energies (4 atoms, 320 k-points, bands at 132 k-points): 64 s on 4 vCPUs (AMD EPYC).", "Together these used 12 vCPU-minutes."]}}